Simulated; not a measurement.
{"material": "amorphous Zr₅₃Sr₄₇ oxynitride with 17% N", "nominal_atomic_percent": {"N": 9.95, "O": 48.56, "Sr": 19.5, "Zr": 21.99}, "how_its_cells_were_made": "The learned potential PET-MAD-S 1.6 cooled 6 melts of about 100 atoms (starting temperature 4100 to 4500 K) at 90 to 99 K/ps, with its pressure corrected to DFT's, to 45% of their starting temperature, and then to 300 K in a few ps. VASP, in r²SCAN+rVV10 without spin, then relaxed each glass's atoms and volume at 0 K. Springs kept the hot anions from pairing. So fast a quench leaves more disorder than a real glass has, and the composition may really crystallise or unmix.", "cell": "Number 1 of 6. One cell's values scatter about the glass's.", "atoms_in_the_cell": {"N": 10, "O": 49, "Sr": 20, "Zr": 22}, "structure": {"method": "A learned potential's quench, last relaxed in r²SCAN+rVV10 by our DFT code.", "cubic_cell_side_angstrom": 11.74, "positions_angstrom": {"N": [[0.16, 9.18, 7.11], [6.95, 5.24, 0.83], [8.47, 5.76, 8.32], [10.42, 6.02, 4.31], [10.9, 1.3, 4.36], [1.42, 9.77, 9.54], [5.62, 2.15, 6.55], [8.71, 7.05, 11.09], [7.33, 6.9, 3.46], [0.76, 1.1, 1.09]], "O": [[10.04, 3.61, 6.67], [3.99, 2.25, 0.62], [8.99, 8.42, 1.81], [1.88, 11.71, 4.29], [9.88, 0.84, 1.55], [2.51, 10.12, 1.75], [5.52, 4.08, 3.81], [3.04, 4.72, 11.13], [1.85, 5.99, 2.36], [0.85, 3.56, 3.22], [11.12, 8.84, 4.21], [3.96, 1.67, 4.2], [7.71, 4.63, 5.57], [6.1, 3.96, 9.81], [2.4, 6.93, 8.41], [7.5, 10.13, 6.87], [8.47, 1.04, 6.47], [4.3, 6.55, 4.25], [11.09, 6.43, 7.58], [5.84, 8.53, 1.11], [7.18, 0.5, 0.03], [3.45, 2.13, 8.97], [11.12, 6.78, 1.28], [8.48, 9.78, 4.06], [4.78, 10.78, 7.0], [3.7, 4.56, 6.95], [11.73, 4.43, 9.6], [9.21, 7.73, 5.99], [9.58, 1.11, 10.55], [11.53, 0.61, 7.1], [0.4, 0.63, 9.93], [11.37, 7.4, 10.27], [9.76, 10.57, 8.88], [5.97, 7.18, 6.39], [3.87, 9.56, 4.57], [5.95, 0.01, 4.76], [1.73, 2.99, 6.06], [6.98, 0.75, 8.88], [7.9, 2.26, 3.82], [9.33, 10.28, 11.64], [5.81, 7.06, 10.08], [6.72, 9.75, 10.06], [3.99, 10.53, 10.88], [3.18, 8.03, 11.62], [10.3, 3.86, 1.9], [1.49, 6.56, 5.52], [8.99, 4.16, 10.34], [2.69, 0.64, 6.66], [0.1, 9.87, 0.4]], "Sr": [[1.18, 4.89, 7.42], [4.18, 5.42, 9.22], [3.48, 8.04, 2.57], [6.34, 9.24, 4.95], [3.07, 0.74, 2.09], [7.52, 8.14, 8.24], [10.64, 2.36, 8.84], [8.11, 10.98, 1.97], [1.45, 6.24, 11.65], [8.21, 4.53, 3.02], [5.37, 1.7, 10.58], [2.78, 4.62, 4.34], [9.68, 10.51, 6.01], [1.96, 2.62, 10.95], [3.23, 11.36, 8.73], [8.57, 2.57, 0.37], [3.52, 7.69, 6.27], [0.41, 10.47, 2.87], [7.39, 3.32, 7.9], [4.49, 4.42, 1.24]], "Zr": [[9.28, 5.65, 6.45], [9.23, 7.93, 3.84], [7.37, 7.2, 1.31], [3.84, 11.44, 5.2], [10.15, 5.75, 9.6], [0.82, 8.03, 8.7], [11.04, 0.09, 11.69], [3.65, 2.58, 7.05], [2.2, 9.75, 11.56], [5.23, 8.81, 10.97], [5.88, 2.18, 4.54], [7.3, 5.43, 10.53], [6.57, 0.09, 7.01], [11.57, 7.6, 5.74], [9.35, 2.26, 5.26], [11.64, 10.88, 8.5], [8.13, 11.31, 10.25], [0.94, 1.24, 5.55], [11.63, 5.4, 2.73], [6.08, 5.92, 4.84], [10.19, 8.27, 0.12], [11.34, 2.14, 2.44]]}}, "density": {"method": "The volume that VASP's r²SCAN+rVV10 gave after the learned potential's quench.", "known_error": "It was 4% from the measured density (root mean square) in 45 oxide glasses and dense films.", "g_per_cm3": 4.81}, "thermal_conductivity": {"method": "Calculated by the harmonic theory of Allen and Feldman, in r²SCAN+rVV10 without spin, by our plane-wave PAW DFT code. That relaxed the cell's atoms again at its volume, to 0.003 eV/Å, and found its force constants by perturbation theory, at 500 eV and Γ. They were interpolated to 4×4×4 wavevectors, with the long-ranged forces of the Born charges. A mode's diffusivity sums its couplings to the others by the heat flux, and we gave that sum's delta function a Gaussian's standard deviation of 0.92 meV, which is four spacings of the lower half of the modes. The modes have Bose–Einstein statistics, and the structure is frozen at every temperature. Anharmonicity, the long free paths of sound waves, any electrons' heat and a film's interfaces are left out.", "known_error": "It usually reads low, and it failed its check on films. For about 55 bulk oxide glasses at room temperature, it gave a median 0.8 of the measured value, and 0.65 to 1.1 for eight in ten. About a quarter of those were measured as diffusivities, which we multiplied by our own heat capacities. For 19 oxide and nitride films the median was 0.8 too, but that range was 0.5 to 1.6, and it predicted the changes between one laboratory's films no better than assuming none. In–Zn and In–Ga–Zn oxides read 0.45 to 0.75, and no oxide of Hf or Zr could be checked. Other temperatures are nearly unchecked, and the cold values can be much lower still, as Si₃N₄'s was at 100 K.", "cautions": ["Some of these results are doubtful; see the notes after them."], "at_300_k_w_per_m_k": 0.73, "along_x_y_and_z_at_300_k_w_per_m_k": [0.735, 0.711, 0.743], "by_temperature_w_per_m_k": {"100 K": 0.423, "150 K": 0.55, "200 K": 0.635, "250 K": 0.691, "300 K": 0.73, "400 K": 0.775, "500 K": 0.8, "600 K": 0.814}, "notes_on_the_results": {"cautions": ["In this cell, some interpolated modes away from Γ are imaginary, and are left out."]}}, "dielectric_response": {"method": "Perturbation theory in r²SCAN+rVV10 by our DFT code, on a shifted 2×2×2 mesh, with the ions' part from the harmonic modes at Γ. One soft mode can dominate that part in a cell.", "known_error": "These weren't themselves checked against measurements. In 356 oxide cells both constants were a median 2% above those of a method in VASP, whose static constant erred by about 25% against measured oxides. That one was 1.6 to 1.8 times too high for five of nine films with much La or Zr, and only 0.4 to 0.6 of the four highest measured constants, those of Nb₂O₅, SrTa₂O₆, LaLuO₃ and a bismuth borate.", "electronic_dielectric_constant": 4.16, "static_dielectric_constant": 16.6, "mean_born_charges_e": {"N": -3.02, "O": -2.42, "Sr": 2.52, "Zr": 4.48}}, "run_times": ["r²SCAN+rVV10 relaxation, perturbation theory with a field and Allen–Feldman sums in our DFT code (101 atoms): 868 s on 16 vCPUs (AMD EPYC)."]}